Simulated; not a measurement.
{"formula": "Zn4TeSe3", "space_group": "P-43m", "property": "Seebeck coefficient against doping and temperature", "of": {"carriers": "holes"}, "method": {"name": "Boltzmann equation at a constant relaxation time, on HSE06's bands with spin–orbit coupling, as our own script fitted them to its levels and r²SCAN's", "program": "The DFT code and BoltzTraP2 26.3.1"}, "notes": ["BoltzTraP2 interpolated the bands from 75 k-points that symmetry leaves distinct, and misses further points near the edges by about 1 meV.", "Each mass is that of one parabolic band with as many holes and the same conductivity or Seebeck coefficient.", "While one sign of carrier conducts, the coefficient depends on how the relaxation time changes with energy, and not on its length. The second set of values has scattering in proportion to the density of states, which in doped crystals missed measurements by more, nearly always falling short, and sometimes had the wrong sign.", "Doping only moves the Fermi level in the static crystal's bands, which is crude at 10²¹ per cm³. Phonon drag and polarons are left out, and whether the crystal can be so doped or so heated isn't calculated.", "The remaining notes are on the crystal's structure and ground state.", "The gap in r²SCAN+rVV10 is typically 20 to 30% too narrow, by our tests.", "With spin–orbit coupling a gap in r²SCAN+rVV10 is usually too narrow, so it needn't be nearer the real one than the gap without."], "caution": "Some of these results are doubtful; see the notes after them.", "values": {"net_doping_per_cm3": [1e+18, 1e+19, 1e+20, 1e+21], "seebeck_coefficient_microvolt_per_K": {"300 K": [481, 286, 117, 36], "600 K": [579, 382, 196, 74], "900 K": [642, 444, 254, 109]}, "seebeck_coefficient_with_scattering_by_density_of_states_microvolt_per_K": {"300 K": [425, 233, 76, 11], "600 K": [517, 320, 138, 26], "900 K": [572, 374, 185, 44]}, "conductivity_over_relaxation_time_1e18_per_ohm_m_s": {"300 K": [0.048, 0.47, 4.5, 36], "600 K": [0.044, 0.44, 4.3, 35], "900 K": [0.041, 0.41, 4.0, 34]}, "fermi_level_below_the_valence_band_top_eV": {"300 K": [-0.08, -0.02, 0.08, 0.32], "600 K": [-0.22, -0.1, 0.05, 0.31], "900 K": [-0.38, -0.2, 0.0, 0.29]}, "conductivity_mass_in_electron_masses": {"300 K": [0.59, 0.6, 0.62, 0.79], "600 K": [0.64, 0.64, 0.66, 0.8], "900 K": [0.69, 0.69, 0.71, 0.82]}, "seebeck_mass_in_electron_masses": {"300 K": [0.91, 0.91, 0.94, 1.2], "600 K": [0.97, 0.97, 1.0, 1.3], "900 K": [1.1, 1.1, 1.1, 1.3]}, "highest_power_factor_over_relaxation_time_1e10_W_per_m_K2_s": {"300 K": 6.3, "600 K": 19, "900 K": 41}, "doping_at_that_power_factor_per_cm3": {"300 K": 8e+19, "600 K": 1e+21, "900 K": 1e+21}, "seebeck_coefficient_at_that_power_factor_microvolt_per_K": {"300 K": 129, "600 K": 74, "900 K": 109}, "with_a_coefficient_of_at_least_100_microvolt_per_K": {"highest_power_factor_over_relaxation_time_1e10_W_per_m_K2_s": {"600 K": 19}, "doping_at_that_power_factor_per_cm3": {"600 K": 4e+20}, "seebeck_coefficient_at_that_power_factor_microvolt_per_K": {"600 K": 106}}, "gap_of_these_bands_eV": 1.93}, "structure": {"cell": {"a": 5.754}, "sites": [["Zn", "4e", 0.2591, 0.2591, 0.2591], ["Te", "1a", 0, 0, 0], ["Se", "3c", 0, 0.5, 0.5]], "relaxed_in": "r²SCAN+rVV10", "starting_structure": "an ordered model of a disordered alloy, made by putting other elements into a structure from the Materials Project or the Crystallography Open Database and relaxing it with the learned potential PET-OMat"}, "ground_state": {"method": "r²SCAN+rVV10", "program": "dft", "energy_above_hull_meV_per_atom": 20, "magnetic_order": "none"}, "notes_on_the_results": {"notes": ["The bands are r²SCAN's, corrected by a fit to HSE06's own levels at 34 k-points. Near the edges the fit misses a point that is left out of it by about 1 meV, on average.", "The bands have a gap of 1.93 eV, against a gap of 1.45 eV in r²SCAN with spin–orbit coupling.", "Within 0.3 eV of their top, the valence bands have maxima at Γ (one valley, shared by 2 bands).", "The highest power factor is sought among the dopings of 10¹⁷ to 10²¹ per cm³ that give the coefficient the carriers' own sign, and leave the Fermi level within 0.5 eV of the gap. At 600 and 900 K it is still rising at one of those limits. At 600 K its coefficient is under 100 μV/K in size, so the carriers' own conduction of heat would leave a poor thermoelectric."], "on_the_method": {"known_error": "In our only tests with gaps over 1 eV in r²SCAN, on three oxides and TiCoSb, whose gaps reach 2.2 eV, it fell short of all 14 measured coefficients, typically by a third."}}, "run_times": {"this_property": ["r²SCAN single point, 2 runs (8 atoms): 8 s (54 k-points) and 8 s (256 k-points) on 4 vCPUs (AMD EPYC).", "r²SCAN single point with band energies, 2 runs (8 atoms, 54 k-points): 7 s (bands at 3 k-points) and 10 s (bands at 36 k-points) on 4 vCPUs (AMD EPYC).", "r²SCAN+SOC single point with band energies, 3 runs (8 atoms, 54 k-points): from 15 s (bands at 4 k-points) to 23 s (bands at 19 k-points) on 4 vCPUs (AMD EPYC), summing to 58 s.", "r²SCAN+SOC single point with band energies, 2 runs (8 atoms, 54 k-points): 14 s (bands at 26 k-points) and 19 s (bands at 50 k-points) on 16 vCPUs (AMD EPYC).", "Gaussian-process model of a hybrid's correction to the bands, 3 runs: 1 to 2 s each on 4 vCPUs (AMD EPYC), summing to 4 s.", "HSE06+SOC single point with band energies, 2 runs (8 atoms, 3×3×3 k-mesh, light settings): 2.0 min (bands at 12 k-points) and 3.5 min (bands at 18 k-points) on 16 vCPUs (AMD EPYC).", "BoltzTraP2, band interpolation and Boltzmann transport (8 atoms, 12 bands, 75 irreducible k-points): 10 s on 4 vCPUs (AMD EPYC).", "BoltzTraP2, band interpolation and search for valleys (8 atoms, 12 bands, 75 irreducible k-points): 8 s on 4 vCPUs (AMD EPYC).", "Together these used 1.8 vCPU-hours."]}}